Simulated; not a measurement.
{"material": "amorphous Sn₇₁In₂₉ oxide", "nominal_atomic_percent": {"In": 10.16, "O": 64.97, "Sn": 24.87}, "how_its_cells_were_made": "The learned potential PET-MAD-S 1.6 cooled 6 melts of about 99 atoms (starting temperature 3400 to 4300 K) at 75 to 95 K/ps, with its pressure corrected to DFT's, to 45% of their starting temperature, and then to 300 K in a few ps. VASP, in r²SCAN+rVV10 without spin, then relaxed each glass's atoms and volume at 0 K. Springs kept the hot anions from pairing. So fast a quench leaves more disorder than a real glass has, and the composition may really crystallise or unmix.", "cell": "Number 4 of 6. One cell's values scatter about the glass's.", "atoms_in_the_cell": {"In": 10, "O": 63, "Sn": 24}, "structure": {"method": "A learned potential's quench, last relaxed in r²SCAN+rVV10 by our DFT code.", "cubic_cell_side_angstrom": 10.714, "positions_angstrom": {"In": [[6.22, 3.48, 5.86], [4.65, 3.84, 9.98], [6.95, 5.16, 2.13], [2.57, 0.37, 10.3], [1.78, 4.94, 5.13], [4.74, 8.7, 8.35], [5.87, 8.59, 1.04], [0.18, 7.4, 2.68], [8.03, 1.95, 3.47], [7.52, 2.84, 8.98]], "O": [[1.0, 5.74, 1.2], [3.85, 4.86, 0.95], [3.54, 5.24, 6.3], [4.32, 10.27, 0.93], [8.84, 3.12, 10.66], [8.57, 0.96, 9.19], [7.5, 8.48, 9.98], [2.98, 4.64, 8.88], [7.4, 3.85, 4.1], [1.77, 1.26, 4.2], [6.57, 4.64, 9.58], [9.65, 9.1, 3.45], [5.16, 0.59, 5.9], [1.65, 9.45, 9.3], [6.27, 10.27, 8.05], [3.69, 7.16, 9.58], [3.73, 2.07, 1.94], [6.53, 6.62, 0.74], [3.89, 10.48, 8.85], [10.19, 0.58, 6.45], [9.24, 5.83, 10.02], [6.2, 5.54, 6.01], [9.05, 1.02, 1.97], [6.11, 7.23, 8.05], [1.75, 0.28, 1.5], [6.89, 8.97, 2.85], [5.77, 8.18, 5.34], [10.07, 10.18, 0.33], [0.41, 8.83, 6.13], [8.54, 6.6, 7.83], [9.95, 9.17, 8.57], [5.71, 1.88, 10.03], [5.67, 2.97, 7.79], [7.91, 0.21, 4.74], [3.37, 7.97, 6.92], [5.2, 5.52, 3.36], [8.16, 9.03, 6.61], [0.22, 4.03, 9.13], [3.03, 2.36, 9.97], [6.07, 1.03, 3.16], [3.3, 2.02, 7.27], [0.24, 5.85, 4.05], [8.33, 6.72, 4.61], [9.56, 4.63, 6.38], [4.02, 7.76, 1.76], [6.0, 3.32, 1.68], [9.03, 4.94, 2.21], [1.45, 8.94, 3.5], [8.02, 2.53, 6.89], [0.9, 6.84, 9.23], [0.74, 1.25, 8.99], [2.39, 10.47, 6.36], [7.0, 10.48, 0.71], [1.12, 3.14, 6.52], [9.55, 7.9, 1.12], [1.06, 6.05, 6.82], [2.29, 3.92, 3.3], [3.91, 9.87, 4.02], [9.85, 2.9, 4.29], [2.87, 6.99, 4.41], [4.48, 2.98, 4.68], [1.64, 8.22, 0.98], [0.46, 2.72, 1.03]], "Sn": [[4.27, 3.83, 2.76], [1.75, 2.11, 2.44], [7.34, 6.49, 9.57], [9.91, 2.6, 6.27], [0.14, 8.43, 10.28], [5.01, 1.13, 8.01], [2.91, 9.44, 2.23], [9.86, 1.4, 0.03], [2.32, 8.75, 5.28], [10.27, 5.68, 8.1], [8.62, 9.71, 1.81], [2.82, 6.54, 0.61], [9.47, 9.74, 5.29], [2.68, 6.36, 7.95], [5.59, 1.2, 1.22], [1.87, 2.98, 8.44], [10.23, 4.56, 0.51], [0.8, 10.27, 7.68], [6.01, 10.07, 4.39], [3.34, 1.36, 5.36], [7.36, 7.17, 6.31], [9.2, 4.95, 4.34], [8.08, 9.82, 8.62], [4.65, 6.44, 5.09]]}}, "density": {"method": "The volume that VASP's r²SCAN+rVV10 gave after the learned potential's quench.", "known_error": "It was 4% from the measured density (root mean square) in 45 oxide glasses and dense films.", "g_per_cm3": 6.76}, "thermal_conductivity": {"method": "Calculated by the harmonic theory of Allen and Feldman, in r²SCAN+rVV10 without spin, by our plane-wave PAW DFT code. That relaxed the cell's atoms again at its volume, to 0.003 eV/Å, and found its force constants by perturbation theory, at 500 eV and Γ. They were interpolated to 4×4×4 wavevectors, with the long-ranged forces of the Born charges. A mode's diffusivity sums its couplings to the others by the heat flux, and we gave that sum's delta function a Gaussian's standard deviation of 1.1 meV, which is four spacings of the lower half of the modes. The modes have Bose–Einstein statistics, and the structure is frozen at every temperature. Anharmonicity, the long free paths of sound waves, any electrons' heat and a film's interfaces are left out.", "known_error": "It usually reads low, and it failed its check on films. For about 55 bulk oxide glasses at room temperature, it gave a median 0.8 of the measured value, and 0.65 to 1.1 for eight in ten. About a quarter of those were measured as diffusivities, which we multiplied by our own heat capacities. For 19 oxide and nitride films the median was 0.8 too, but that range was 0.5 to 1.6, and it predicted the changes between one laboratory's films no better than assuming none. In–Zn and In–Ga–Zn oxides read 0.45 to 0.75, and no oxide of Hf or Zr could be checked. Other temperatures are nearly unchecked, and the cold values can be much lower still, as Si₃N₄'s was at 100 K.", "at_300_k_w_per_m_k": 0.835, "along_x_y_and_z_at_300_k_w_per_m_k": [0.813, 0.874, 0.819], "by_temperature_w_per_m_k": {"100 K": 0.441, "150 K": 0.594, "200 K": 0.703, "250 K": 0.78, "300 K": 0.835, "400 K": 0.903, "500 K": 0.94, "600 K": 0.963}}, "dielectric_response": {"method": "Perturbation theory in r²SCAN+rVV10 by our DFT code, on a shifted 2×2×2 mesh, with the ions' part from the harmonic modes at Γ. One soft mode can dominate that part in a cell.", "known_error": "These weren't themselves checked against measurements. In 356 oxide cells both constants were a median 2% above those of a method in VASP, whose static constant erred by about 25% against measured oxides. That one was 1.6 to 1.8 times too high for five of nine films with much La or Zr, and only 0.4 to 0.6 of the four highest measured constants, those of Nb₂O₅, SrTa₂O₆, LaLuO₃ and a bismuth borate.", "electronic_dielectric_constant": 4.46, "static_dielectric_constant": 15.1, "mean_born_charges_e": {"In": 3.38, "O": -2.1, "Sn": 4.1}}, "run_times": ["r²SCAN+rVV10 relaxation, perturbation theory with a field and Allen–Feldman sums in our DFT code (97 atoms): 582 s on 16 vCPUs (AMD EPYC)."]}